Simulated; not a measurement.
{"formula": "CoPdTeO6", "space_group": "P-31c", "property": "relaxed structure and formation energy", "method": {"name": "r²SCAN+U (U = 2.3 eV on Co)", "program": "dft", "known_error": "On oxides and halides with a U in our tests, it missed measured formation enthalpies by 0.03 eV per atom and volumes by 1% on average. Its competing phases and elements may have used one too. Put on one zero, their energies agreed within 0.13 meV per atom in nine of ten, but about one magnetic run in fifty ended in another state."}, "notes": ["A learned potential took the relaxation's first steps, and DFT finished it. No distortion of lower symmetry was looked for, except any that an order of spins or orbitals brings, so the crystal may be unstable against one.", "The values with spin–orbit coupling rest on a further run, with no atom moved and the spins started along c. All the others leave it out.", "The hull is built from a list of measured and predicted phases of these elements, in the same method. Most of those were relaxed by a learned potential and then loosely by DFT, which in a few left the potential's cell as it was.", "The energies of the metals with a U, and of O₂, F₂ and Cl₂, each have a shift that is fitted to measured formation enthalpies.", "Our list of phases has no other structure of this formula, so none was compared.", "In our tests on oxides, the gap in r²SCAN with a U missed measured ones by 0.5 eV on average, and was about as often too wide as too narrow.", "r²SCAN+U can choose the wrong magnetic order, or give one to a crystal that really has none."], "caution": "Some of these results are doubtful; see the notes after them.", "structure": {"cell": {"a": 5.092, "c": 8.917}, "sites": [["Co", "2b", 0, 0, 0], ["Pd", "2c", "1/3", "2/3", 0.25], ["Te", "2d", "2/3", "1/3", 0.25], ["O", "12i", 0.0085, 0.3541, 0.6314]], "relaxed_in": "r²SCAN+U (U = 2.3 eV on Co)", "before_relaxation": {"source": "a calculated one from the Alexandria database", "space_group": "P-31c", "cell": {"a": 5.155, "c": 9.04}, "sites": [["Co", "2b", 0, 0, 0], ["Pd", "2c", "1/3", "2/3", 0.25], ["Te", "2d", "2/3", "1/3", 0.25], ["O", "12i", 0.0088, 0.3537, 0.6307]]}}, "values": {"formation_energy_eV_per_atom": -1.025, "energy_above_hull_meV_per_atom": 0, "band_gap_eV": 1.83, "gap_is_direct": false, "least_direct_gap_eV": 1.9, "density_g_per_cm3": 6.45, "volume_Å3_per_atom": 11.13, "magnetic_order": "antiferromagnetic", "kind_of_order_is_decided_in_this_method": true, "net_moment_μB_per_formula_unit": 0.0, "formation_energy_with_spin_orbit_eV_per_atom": -1.019, "band_gap_with_spin_orbit_eV": 1.83, "dimensions_of_bonding": 3, "is_polar": false, "nearest_neighbours_Å": {"Te–O": 1.94, "Pd–O": 1.99, "Co–O": 2.13}, "neighbours": {"Co": "6 O at 2.13 Å [CoO₆ octahedron]", "Pd": "6 O at 1.99 Å [PdO₆ octahedron, angles 82 to 94°]", "Te": "6 O at 1.94 Å [TeO₆ octahedron, angles 85 to 93°]", "O": "1 Te at 1.94 Å, 1 Pd at 1.99 Å and 1 Co at 2.13 Å"}, "shortest_distances_of_other_pairs_Å": {"Co–Pd": 3.69}, "lowest_mixture_of_other_formulas": [{"formula": "CoTeO4", "space_group": "P2_1/c", "share_of_atoms": 0.667, "formation_energy_eV_per_atom": -1.258, "structure_is_from": "the Materials Project"}, {"formula": "PdO2", "space_group": "Pnnm", "share_of_atoms": 0.333, "formation_energy_eV_per_atom": -0.547, "structure_is_by_analogy": true}], "energy_above_that_mixture_meV_per_atom": -4}, "notes_on_the_results": {"notes": ["Through its 6 O, Co shares corners with 6 Pd and 6 Te. Through its 6 O, Pd shares edges with 3 Te, and corners with 6 Co. Through its 6 O, Te shares edges with 3 Pd, and corners with 6 Co.", "The formation energy is relative to Co's fitted energy, fcc Pd (ferromagnetic in r²SCAN, unlike the real metal; the moments lower that metal by about 10 meV per Pd atom), trigonal Te and O₂'s fitted energy.", "Occupations of the d shells' natural orbitals, out of 1 for each spin, with U = 2.3 eV on Co: Co, majority 1.00 × 3, 0.99 × 2 and minority 0.99 × 2, 0.10 × 2, 0.04.", "The electrons with a U may settle in several states, and this is the lowest that a search found in this cell.", "The band gap is indirect, from a point near k = (0.6, −0.28, 0.26) to a point near k = (0.22, 0.22, 0.43). At their nearest, the two edges' k-points lie 0.29 Å⁻¹ apart. The least direct gap lies at a point near k = (0.46, −0.21, 0.47). Here k is in the reciprocal axes of the conventional cell."]}, "run_times": {"relaxation_and_ground_state": ["The learned potential PET-OMat, first guess at the structure, which DFT may not use (18 atoms): 11 s on 4 vCPUs (AMD EPYC).", "r²SCAN+U single point, 10 runs (18 atoms): from 8 s (48 k-points, light settings) to 18 s (96 k-points, spin-polarised, light settings) on 4 vCPUs (AMD EPYC), summing to 2.1 min.", "r²SCAN+U single point, 7 runs (spin-polarised): from 11 s (36 atoms, 24 k-points, light settings) to 53 s (72 atoms, 24 k-points, light settings) on 16 vCPUs (AMD EPYC), summing to 2.7 min.", "r²SCAN+U search for the lowest filling of the orbitals, 2 runs (18 atoms, 18 k-points, spin-polarised, light settings): 15 to 54 s each on 4 vCPUs (AMD EPYC).", "r²SCAN+U relaxation (18 atoms, 48 k-points, spin-polarised, 6 steps): 11 s on 16 vCPUs (AMD EPYC).", "r²SCAN+U single point with band energies, 3 runs (18 atoms, 320 k-points, spin-polarised): from 20 s (bands at 42 k-points) to 26 s (bands at 63 k-points) on 16 vCPUs (AMD EPYC), summing to 70 s.", "r²SCAN+U single point with band energies (18 atoms, 48 k-points, bands at 17 k-points, spin-polarised): 19 s on 4 vCPUs (AMD EPYC).", "r²SCAN+U+SOC single point with band energies (18 atoms, 48 k-points, bands at 17 k-points): 71 s on 16 vCPUs (AMD EPYC).", "Together these used 99 vCPU-minutes."]}}